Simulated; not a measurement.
{"formula": "ZnCr5Se8", "space_group": "F-43m", "property": "relaxed structure and formation energy", "method": {"name": "r²SCAN", "program": "dft", "known_error": "On magnetic metals in our tests, it missed measured formation enthalpies by 0.08 eV per atom and volumes by 2% on average. Its competing phases and elements may have used one too. Put on one zero, their energies agreed within 0.13 meV per atom in nine of ten, but about one magnetic run in fifty ended in another state."}, "notes": ["A learned potential took the relaxation's first steps, and DFT finished it. No distortion of lower symmetry was looked for, except any that an order of spins or orbitals brings, so the crystal may be unstable against one.", "The hull is built from a list of measured and predicted phases of these elements, in the same method. Most of those were relaxed by a learned potential and then loosely by DFT, which in a few left the potential's cell as it was.", "In our tests the cohesive energies of 22 transition metals missed by 0.4 eV per atom on average, and a compound carries its elements' errors in proportion.", "The states at the Fermi level are averaged over about 0.1 eV.", "A label such as Cr1 counts that element's sites, in the structure's order.", "The formation energy is relative to hcp Zn, antiferromagnetic bcc Cr and trigonal Se.", "Our list of phases has no other structure of this formula, so none was compared.", "Without a U, r²SCAN can turn an insulating sulfide or selenide with moments into a metal, as r²SCAN did GaV₄S₈ in our tests, though most such metals had no gap in HSE06 either.", "r²SCAN can give a metal moments that are too large, or that the real one lacks, and can choose the wrong order.", "r²SCAN's large moments on Cr made several metals' volumes over 5% too large in our tests."], "caution": "Some of these results are doubtful; see the notes after them.", "structure": {"cell": {"a": 10.573}, "sites": [["Zn", "4a", 0, 0, 0], ["Cr", "4c", 0.25, 0.25, 0.25], ["Cr", "16e", 0.625, 0.625, 0.625], ["Se", "16e", 0.3847, 0.3847, 0.3847], ["Se", "16e", 0.8656, 0.8656, 0.8656]], "relaxed_in": "r²SCAN", "before_relaxation": {"source": "a calculated one from the Alexandria database", "space_group": "F-43m", "cell": {"a": 10.606}, "sites": [["Zn", "4a", 0, 0, 0], ["Cr", "4c", 0.25, 0.25, 0.25], ["Cr", "16e", 0.6249, 0.6249, 0.6249], ["Se", "16e", 0.3845, 0.3845, 0.3845], ["Se", "16e", 0.8648, 0.8648, 0.8648]]}}, "values": {"formation_energy_eV_per_atom": -0.82, "energy_above_hull_meV_per_atom": 27, "cohesive_energy_eV_per_atom": 3.62, "band_gap_eV": 0.0, "states_at_fermi_level_per_eV_per_atom": 0.4, "unenhanced_sommerfeld_coefficient_mJ_per_K2_per_mol_of_atoms": 0.95, "density_g_per_cm3": 5.38, "volume_Å3_per_atom": 21.11, "magnetic_order": "ferromagnetic", "kind_of_order_is_decided_in_this_method": true, "net_moment_μB_per_formula_unit": 16.0, "dimensions_of_bonding": 3, "is_polar": false, "nearest_neighbours_Å": {"Zn–Se": 2.46, "Cr–Se": 2.47}, "neighbours": {"Zn": "4 Se at 2.46 Å [ZnSe₄ tetrahedron]", "Cr1": "4 Se at 2.47 Å [CrSe₄ tetrahedron]", "Cr2": "6 Se (3 at 2.54 and 3 at 2.55 Å) [CrSe₆ octahedron, angles 85 to 95°]", "Se1": "4 Cr (1 at 2.47 and 3 at 2.54 Å)", "Se2": "1 Zn at 2.46 Å and 3 Cr at 2.55 Å"}, "shortest_distances_of_other_pairs_Å": {"Cr–Cr": 3.74}, "lowest_mixture_of_other_formulas": [{"formula": "Cr3Se4", "space_group": "C2/m", "share_of_atoms": 0.5, "formation_energy_eV_per_atom": -0.826, "structure_is_from": "the Materials Project"}, {"formula": "ZnCr2Se4", "space_group": "Fd-3m", "share_of_atoms": 0.5, "formation_energy_eV_per_atom": -0.869, "structure_is_from": "the Materials Project"}], "energy_above_that_mixture_meV_per_atom": 27}, "notes_on_the_results": {"notes": ["In a separate calculation of its elastic constants at 0 K, a strain lowered the structure's energy, so it came out mechanically unstable. These values are for it undistorted.", "Through its 4 Se, Zn shares corners with 12 Cr. Through its 4 Se, Cr1 shares corners with 12 Cr (Cr–Se–Cr 122°). Through its 6 Se, Cr2 shares edges with 6 Cr, and corners with 3 Zn and 3 Cr (Cr–Se–Cr 122°).", "The relaxed crystal is itself among the listed phases, one from Alexandria.", "The gap depends on the magnetic order: on the k-points of the final runs in r²SCAN, an order with opposed spins at +19.4 meV per Cr has a gap of about 0.4 eV, where the given order has none.", "The Cr ions lie on a symmetry axis and, by a rough count from the net moment, may have their d level partly filled, and no run started from a Jahn–Teller distortion that alternates from ion to ion. So r²SCAN could have missed a gap that needs such a distortion, or an order of the orbitals or charges.", "Its Fermi level lies about 0.4 eV below a gap of about 0.3 eV, with 1 hole between them for every 14 atoms."]}, "run_times": {"relaxation_and_ground_state": ["The learned potential PET-OMat, first guess at the structure, which DFT may not use (14 atoms): 13 s on 4 vCPUs (AMD EPYC).", "r²SCAN single point, 12 runs (spin-polarised): from 13 s (14 atoms, 6×6×6 k-mesh, light settings) to 4.0 min (28 atoms, 108 k-points, light settings) on 4 vCPUs, summing to 15 min.", "r²SCAN single point (28 atoms, 108 k-points, spin-polarised, light settings): 5 s on one H100 GPU.", "r²SCAN single point (28 atoms, 150 k-points, spin-polarised): 83 s on 16 vCPUs (AMD EPYC).", "r²SCAN relaxation, 2 runs (spin-polarised): 34 s (14 atoms, 5×5×5 k-mesh, 5 steps) and 76 s (28 atoms, 36 k-points, 6 steps) on 4 vCPUs (Intel Xeon 6975P-C).", "r²SCAN relaxation, 2 runs (28 atoms, 64 k-points, spin-polarised): 42 s (5 steps) and 67 s (4 steps) on 16 vCPUs.", "r²SCAN single point with band energies, 2 runs (14 atoms, 7×7×7 k-mesh, spin-polarised): 97 s (bands at 47 k-points) and 98 s (bands at 2 k-points) on 4 vCPUs (Intel Xeon).", "Together these used 2.2 vCPU-hours and 5 s of an H100."]}}